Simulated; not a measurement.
{"formula": "Li3GaRh2O6", "space_group": "C2/m", "property": "band gap", "method": {"name": "HSE06, without phonons or spin–orbit coupling, but for the values that name the coupling", "program": "dft", "known_error": "In our tests on 13 compounds of Ru, Rh or Os without moments, to which it gave under 2.3 eV, HSE06's gap was always wider than the measured one, by 0.35 eV on average."}, "notes": ["If this gap lies between the filled and the empty d levels of Rh, excitations within that shell can absorb light far below it.", "HSE06's band edges were sought on its k-mesh, at points where the ground state's bands lie at or near their edges, and where its own levels pointed to a narrower gap. So a place that symmetry doesn't fix is usually taken from those bands, and is only rough.", "Coordinates of k are in the reciprocal axes of the conventional cell."], "structure": {"cell": {"a": 5.188, "b": 8.992, "c": 5.044, "beta": 110}, "sites": [["Li", "2a", 0, 0, 0], ["Li", "4g", 0, 0.3274, 0], ["Ga", "2d", 0, 0.5, 0.5], ["Rh", "4h", 0, 0.1666, 0.5], ["O", "4i", 0.2491, 0, 0.727], ["O", "8j", 0.2393, 0.3368, 0.7287]], "relaxed_in": "r²SCAN", "starting_structure": "a calculated one from the Alexandria database"}, "values": {"band_gap_eV": 3.83, "gap_type": "indirect, but nearly direct", "valence_top_at": "zone-boundary point k = (0, 1, 0.5)", "conduction_bottom_at": "near k = (0.17, 0.98, 0.36)", "least_direct_gap_eV": 3.85, "least_direct_gap_at": "near k = (0.13, 0.98, 0.36)", "band_gap_with_spin_orbit_eV": 3.83}, "ground_state": {"method": "r²SCAN", "program": "dft", "energy_above_hull_meV_per_atom": 3, "band_gap_eV": 2.21, "magnetic_order": "none"}, "notes_on_the_results": {"notes": ["At their nearest, the two edges' k-points lie 0.23 Å⁻¹ apart.", "Spin–orbit coupling doesn't change the gap in r²SCAN on this structure, and so is taken not to change HSE06's."]}, "run_times": {"this_property": ["HSE06 single point with band energies (12 atoms, 100 k-points, bands at 10 k-points): 18 s on 16 vCPUs (Intel Xeon).", "r²SCAN+SOC single point with band energies (12 atoms, 100 k-points, with a search for the band edges over many further k-points): 11 s on 16 vCPUs (Intel Xeon).", "Together these used 7.7 vCPU-minutes.", "Of these, the runs added for a study of the band edges with spin–orbit coupling (methods run: r²SCAN+SOC) used 2.9 vCPU-minutes.", "A calculation may also rest on runs that weren't added for it."]}}